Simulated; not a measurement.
{"film": "RuAl", "face": "RuAl(110)", "precursor": "Ru(acac)2(CO)2", "co_reactants": ["Al(CH3)3", "H2"], "abbreviations": {"Hacac": "acetylacetone (enol), C5H8O2", "acac": "acetylacetonate, C5H7O2"}, "about": "A calculated cycle of thermal atomic layer deposition (ALD), in growth on one face of the film itself, so it says nothing of nucleation on another material. Its values are calculated, and use a measurement only where they say so. The precursor and the process may never have been tried, and volatility wasn't calculated. * marks an adsorbed species, (g) a gas and (s) a solid. Formulas show which atoms are joined, and no multiple bonds.", "caveat": "In rev-vdW-DF2's tests of this slab with Cl, CO and an adatom, a finer k-mesh than the energies' moved an energy of adsorption by up to 0.007 eV (0.4%), a wider cell (where the site was the same) by 0.01 eV (0.6%), and more held layers by 0.05 eV (2.7%), where the percentages are of those energies' mean size. The clean slab has no moment in rev-vdW-DF2, but r²SCAN+rVV10 has a magnetic state that is 1 meV an atom lower, which isn't used.", "series": ["Thermal ALD on RuAl(110) with Al(CH3)3 and then H2, in which the metal's precursor changes", "Thermal ALD on RuAl(110) from Ru(acac)2(CO)2, in which the co-reactant changes", "Thermal ALD from Ru(acac)2(CO)2 and Al(CH3)3 and then H2, in which the film or its face changes"], "conditions": "Ru(acac)2(CO)2 at 10 Pa for 2 s, then Al(CH3)3 at 100 Pa for 10 s, then H2 at 100 Pa for 10 s, each followed by 5 s in vacuum. Single Al(CH3)3 units are in equilibrium with larger molecules, which are taken to land as such units with no barrier.", "method": {"slab": "The slab was cut from the crystal at rev-vdW-DF2's lattice (a = 2.993 Å), and is 6.3 Å thick, with its lowest 50% of atoms held and Al and Ru outermost. In rev-vdW-DF2 its surface energy is 42% above that of the lowest face that was tried, (100), at chemical potentials midway between those of the film's equilibria with its two neighbouring solids.", "dft": "Plane-wave PAW DFT in our DFT code. Each adsorbed fragment and each step was calculated alone on a slab about 11 to 14 Å wide. Learned potentials proposed poses and paths, and rev-vdW-DF2 gave the structures and the adsorbates' harmonic vibrations. r²SCAN+rVV10, optB88-vdW and RPBE are single points on those. optB88-vdW is close kin to rev-vdW-DF2, so their agreement shows little. RPBE has no dispersion, and can leave a molecule unbound on those structures, which acts as a false barrier to its landing, so its kinetics means little for bulky precursors. r²SCAN+rVV10 would make this slab a magnet, so for states with a moment it ran without spin, and rev-vdW-DF2's change with spin was added. ", "network": "The steps were listed by rule: the loss of each ligand, the scissions of small fragments, chosen transfers of H and of ligands, and the ways to volatile products. A step outside that list may be faster. A metal complex or silane that any of our cycles doses is taken only in the pose in which it lands, even where a step makes it on the face. Some have a form that is lower by 0.2 to about 2 eV, so such a step can be far too slow. A larger ligand breaks down only by the one or two routes that a rough search with the learned potential PET-MAD found easiest, and takes H in one order. That choice matters: for one Ru precursor, adding other cycles' carbon fragments cut the growth 7 to 600 times, and the precursor's own deposition thousands of times. The co-reactant by itself runs on all this cycle's steps, which depend on the precursor's ligands, so its own deposit, and whether growth counts as self-limited, can differ greatly between cycles on one face.", "rates": "Harmonic transition-state theory, on the adsorbates' own modes less a saddle's lowest, with those under 50 cm⁻¹ raised to that, and ideal gases with their full entropy. There's no tunnelling, and equivalent paths count once. Diffusion and a molecule's landing in its adsorbed state are assumed to have no barrier. An atom joins or leaves a solid, with no barrier, as a bare adatom. On a flat face a lone one usually lies well above the solid, so the last ligand may leave more easily at a real step or island. A metal atom can also do so with one of the face's O, as at a kink, and in a further run with one halogen. Either can give etching, which may or may not be real. Where DFT's layers of a compound film's own elements, or of Al or Zn, gather into islands, atoms also pass straight between those and the solids, which can speed etching as well as growth, though a step's values are a lone adatom's. Other atoms first have to leave theirs.", "simulation": "Our own mean-field rate equations, with 15 sites a nm² and nothing fitted to measurements, ran from the clean face for up to 100 cycles. Residues can go on building up for thousands, so even a growth that isn't marked as still changing may later fall, or stop. By-products never return, one with a metal, Si or B but no C or H leaves no faster than its vapour pressure in that functional allows (where it isn't also a reactant, and the calculated solids and 100 Pa of O2 can make it up; RPBE's is often many powers of ten above the others', and can give false etching), and the face keeps its structure. In a cycle, residues stay on top and block the face, and a solid that their chemical potentials favour is only noted. The precursor was also run by itself, on the steps that all its cycles on this face share, and once more with its metal's carbides, nitrides, oxides and phosphides free to grow and one atomic layer of the film within reach. Any carbon of its own can also become graphite, with no barrier, in a third such run, and in no other. In those three its own O, and its N except on a nitride, are crowded as its other fragments are. No other solid has a surface of its own, so the model can miss the growth of an oxide that ends a real window. The cycles ended sooner only where they repeated exactly, or were very slow to integrate. Any others are marked as still changing if their deposit varied by over 5% plus 0.005 atoms a nm² in the last 30, unless they swing. A swing's mean can depend on the time steps. The metal and each calculated compound of the film's two elements can grow, with no barrier to nucleation or to mixing, though a bare metal atom reaches a compound only through its pure solid, and one atomic layer of the earlier film can react in each cycle, or in the whole of a reactant's run by itself. Many windows rest on that depth. Bare foreign adatoms that are under 1e-20 a site name no solid, unless the face also holds islands of them, or bare carbon chains.", "crowding": "A fragment's binding weakens as in DFT's layers of it, or of one with the same two or more atoms other than H, and steeply beyond the densest, which a small cell can make too sharp for a large ligand. Any other, and NH3, is raised by the layer's spreading pressure times its van der Waals footprint, and if it's volatile by at most its binding. Any attraction in DFT's layers is left out, unless single atoms gather into islands. A gas with a calculated vapour pressure counts as volatile above 1e-4 Pa, a sharp switch that can itself start or stop the growth. Only this cycle's own layers lend their curves, so another cycle on this face may crowd the same fragment differently. A molecule that may lie on top of the layer takes almost no room, so one that evaporates slowly can pile up past a layer. A metal complex's saddle is raised as its reactants are, and any other by the mean of its two sides. There are no hydrogen bonds between unlike species, so NH3 and H2O are hindered too much. In 5678 of our rev-vdW-DF2 calculations of a fragment or a saddle in a layer of another, made after this rule was chosen, the mean rise was 0.52 eV, and 0.80 eV by this rule, whose mean error was 0.50 eV (77% of the rises' mean size). 40% of those layers were of O, CO, Cl or F, and 75% on pure metals. A full layer can jam, since a step's products need their whole size in it, which can give a false lack of growth. Growth can be very sensitive to those sizes: making one residue 7% smaller cut one cycle's a hundredfold, and giving fragments that differ only in H their own sizes, in place of one, moved some onsets by over 200 K, in several functionals alike. The model also assumes that H crowds only H, that bare metal atoms crowd only each other, that a co-reactant's own O, N, halogen, Si, B, Al or Zn species crowd only each other (but for O beside a halide or oxide precursor), and that all the rest crowd each other. In DFT's layers those groups do crowd each other. The assumption stands in for a real layer's defects and for reactions on top of it, so the groups' amounts can add up to more than a real face holds. One further run has a single group. Where a layer was calculated in two cells, and its lone fragment binds more strongly in the wider one than in the narrower, that gain is left out, as is any smaller repulsion."}, "checks_against_measurements": ["This model missed our pass mark against published processes (70% of each outcome right, and temperatures within 50 K, better than guessing their median and 75% in order). So did an earlier version, whose cases guided its changes. It ran at its own doses, on flat faces, and is fitted to no case, but wasn't built blind to any. Growth counted, self-limited or not, at any temperature that the paper tried, unless one foreign solid stayed favoured. The figures are rev-vdW-DF2's. Its new cases are too few for a pass. Of 6 processes that grew the metal, it grew it in 3, but all of those are just old cases with one more dose. In 6 that grew an oxide or a nitride, it grew no metal, but nothing else either. For 7 precursors, its temperatures of decomposition were a mean 219 K from the published ones (42% of the absolute temperature; +162 K with its sign), or 120 K (23%; +40 K) if their carbon can become graphite, against 85 K for guessing their median. Many of the published ones are only upper bounds, and one is disputed. On the old cases, which are no test of the changes, it grew the metal in 19 of the 24 that did (RPBE in 4, and rev-vdW-DF2 in 2 if every adsorbate crowds every other), and wrongly in 3 of the 11 that didn't. It was off by 78 K (16%; +58 K) in 18 lowest reported temperatures of growth, against 47 K for guessing, and by 267 K (50%; +255 K) in 8 of decomposition, or 126 K (24%; +37 K) with graphite, against 86 K. Temperatures outside 50 to 650 °C count as those ends, and without graphite 9 of the 15 precursors didn't decompose below 650 °C. Most of the processes that grew the metal burn the ligands of Ru, Rh or Ir, and none confirms the model's growth from a chloride, or of a silicide or an aluminide.", "The model also missed our pass mark on published processes for Co, Cu, Ni, Pt, W and four nitrides, with no silicide or aluminide among them. They were listed beforehand, but the model was then changed after runs on closely related cycles, and a few weren't calculated. In rev-vdW-DF2 it grew the metal in 13 of 15 that did (7 if every adsorbate crowds every other, and 4 in RPBE), though two of those were only a Cu precursor's own decomposition. The count stayed at 13 until more of nitrogen's steps were added, which made it 14, but that came after these results had been seen, so the gain is no test. It grew the metal in just 2 of 12 more that had been set aside as poorer tests. It grew a conducting nitride in 2 of 10 that did, and only from 450 °C. Of 28 that gave an oxide, another nitride or nothing, it wrongly grew the conductor in 11 (4 with that crowding), and nothing in 14. With O₂ or O₃ as the only co-reactant, all 12 processes of Co, Cu, Ni and W really gave oxides, but it gave the metal in 7. It was off by a mean 122 K (23% of the absolute temperature; +89 K with its sign) in 11 lowest reported temperatures of growth, most of all on the nitrides, against 79 K for guessing their median. In 11 temperatures of decomposition, many only bounds and none on Cu or Ni, it was off by 264 K (51%; +264 K), or 135 K (26%; +84 K) with graphite, against 66 K. Those figures count as 650 °C the 2 that didn't grow below that, and the 7 that didn't decompose (1 with graphite).", "Against the tabulated enthalpies of 26 whole reactions of 12 precursors (halides, carbonyls and RuO₄), for each molecule of precursor, the mean absolute error was 1.57 eV (47% of the mean size) in rev-vdW-DF2, 1.59 (47%) in r²SCAN+rVV10, 1.94 (57%) in optB88-vdW and 1.76 (52%) in RPBE. Every one was too far uphill in every method, so the methods' spread doesn't show this error. VASP repeated three of them in all but RPBE, and was a further 0.05 to 0.36 eV uphill (2% to 13% of the error). In rev-vdW-DF2, 93 differences between them of over 0.3 eV (5.1 on average) were 15% off, and 95% had the right sign. So rev-vdW-DF2 missed our pass mark (0.5 eV and 15%). For 3 that burn two precursors' ligands, the mean absolute error was 5.53 eV (8.9% of the mean size) in rev-vdW-DF2, 4.46 (7.1%) in r²SCAN+rVV10, 5.67 (9.1%) in optB88-vdW and 4.88 (7.8%) in RPBE. So rev-vdW-DF2 missed our pass mark (the same).", "Against 15 barriers of small molecules on Ru, Rh, Ir and NiAl, derived from measurements (three are those of functionals that match molecular beams, one of them RPBE), the mean absolute error was 0.41 eV (46% of the mean size) in rev-vdW-DF2, 0.50 (55%) in r²SCAN+rVV10, 0.35 (39%) in optB88-vdW and 0.16 (18%) in RPBE. On average rev-vdW-DF2 put the 7 from the gas 0.56 eV (77%) too low, the 5 splittings on the surface 0.29 eV (31%) too low and the 3 recombinations 0.28 eV (22%) too high. In rev-vdW-DF2, 29 differences between them of over 0.2 eV (0.87 on average) were 58% off, and 86% had the right sign. So rev-vdW-DF2 missed our pass mark (0.2 eV and 25%, with differences under 50% off and 85% right in sign). RPBE met it. Trends between faces are barely tested. No measured case had a halogen, a precursor or a large ligand, or was on Mo or a silicide.", "Against 9 binding energies of H, O and small molecules on Ru, Rh and Ir, derived from measurements, the mean absolute error was 0.33 eV (29% of the mean size) in rev-vdW-DF2, 0.49 (43%) in r²SCAN+rVV10, 0.33 (29%) in optB88-vdW and 0.29 (25%) in RPBE. In rev-vdW-DF2, all of them were too strong. RPBE's error is mostly that of NH₃ and two alkanes, which it binds too weakly or not at all. In rev-vdW-DF2, 7 differences between them of over 0.2 eV (0.61 on average) were 25% off, and 100% had the right sign. So rev-vdW-DF2 missed our pass mark (0.2 eV and 25%, with differences under 50% off and 85% right in sign). Trends between faces are barely tested. No measured case had a halogen, a precursor or a large ligand, or was on Mo or a compound."], "this_network": {"fragments": 115, "steps": {"with a saddle": 150, "with no saddle on their lowest proposed path": 4, "with an estimated top": 3, "dropped, since a fragment of theirs falls apart by itself": 1}, "layers": 14}, "how_steps_are_given": "Each functional's list is the reaction energy and the barrier (electronic, in eV), and log10 of the rate constant per second at 200, 300 and 400 °C. All are for the bare face, and count from reactants that lie apart, so crowding changes them. A rate is the constant times each reactant's coverage, and a landing's is for one site at its dose's pressure. The bonds and the prefactor are rev-vdW-DF2's, and the prefactor goes with the electronic barrier at 300 °C. The lists of fastest steps rank only scissions, chosen transfers and desorption, and not additions or most other reverse steps, which may be faster.", "cycle": {"simulation": "rev-vdW-DF2's at 350 °C", "outcome": "self-limited growth, off the film's composition, with solid Al4C3 favoured", "its last cycle's balance for each Ru atom, to two figures, without traces but with side reactions, which an endless supply of gas can make huge": "Ru(acac)2(CO)2(g) + 2.4 Al(CH3)3(g) + 1.5 H2(g) → 0.071 Ru4Al13(s) + 0.7 RuAl2(s) + 0.014 RuAl6(s) + 0.62 CH3CHCH2(g) + 0.11 CHCCCH(g) + 1.6 C2H4(g) + 0.44 C2H2(g) + 5.9 CO(g) + 6.9 CH4(g)", "route": "One closed route along that cycle's net flows, for one unit of RuAl2. Others run beside it, so its net reaction needn't be the balance.", "net": {"reaction": "Ru(acac)2(CO)2(g) + 2 Al(CH3)3(g) + 8 H2(g) → RuAl2(s) + 6 CO(g) + 12 CH4(g)", "electronic energy, and free energy at 200, 300 and 400 °C with each gas at 1 bar, in eV": {"rev-vdW-DF2": [-3.97, -8.05, -9.02, -9.95], "r²SCAN+rVV10": [-4.41, -8.48, -9.45, -10.38], "optB88-vdW": [-3.74, -7.82, -8.79, -9.71], "RPBE": [-6.42, -10.49, -11.47, -12.39]}, "agreement": "The functionals agree on the sign at 300 °C, where they differ by up to 2.68 eV, or 28% of its mean size.", "by_other_methods": {"about": "Enthalpy at 298 K, partly from measurement. The gases and the solid's free atoms are in each method, in Gaussians, with rev-vdW-DF2's vibrations. The atoms condense by their elements' measured enthalpies of sublimation (CRC Handbook, 2000), and a compound forms from its elements in rev-vdW-DF2. It has no spin–orbit coupling, whose lowering of a heavy atom would put deposition further downhill. No rate or simulation uses it. Against the tabulated enthalpies of 12 reductions of gaseous halides and oxides by H₂, the mean absolute error was 0.46 eV (20% of the mean size) in ωB97M-V, 0.55 (23%) in ωB97M(2) and 0.35 (15%) in CCSD(T). So ωB97M-V missed our pass mark (0.5 eV and 15%). On the 26 reactions by which the slabs' methods were checked, the mean absolute error was 0.72 eV (21% of the mean size) in ωB97M-V, 0.85 (25%) in ωB97M(2) and 0.32 (9.4%) in CCSD(T). On the 3 that burn ligands, the mean absolute error was 1.68 eV (2.7% of the mean size) in ωB97M-V, 1.68 (2.7%) in ωB97M(2) and 0.32 (2.1%) in CCSD(T) (on the 1 that gave a value). No scored case had Rh or Ir.", "enthalpy_at_25_°C_eV": {"CCSD(T)": -5.97, "ωB97M-V": -5.86, "ωB97M(2)": -5.5}}}, "doses": [{"dose": "Ru(acac)2(CO)2", "sum": "Ru(acac)2(CO)2(g) + 2 Al* + 2 C* → RuAl2(s) + 2 CCCC* + 6 CO(g) + 7 H2(g)", "steps": [{"step": "Ru(acac)2(CO)2(g) → Ru(acac)2(CO)2*", "rev-vdW-DF2": [-3.11, 0.0, 3.6, 3.6, 3.6], "r²SCAN+rVV10": [-3.69, 0.0, 3.6, 3.6, 3.6], "optB88-vdW": [-3.01, 0.0, 3.6, 3.6, 3.6], "RPBE": [0.2, 0.2, -6.9, -6.7, -6.5]}, {"step": "Ru(acac)2(CO)2* → Ru(CH3C(O)CHC(CH2)O)(acac)(CO)2* + H*", "rev-vdW-DF2": [-1.2, 0.06, 13.0, 13.1, 13.1], "r²SCAN+rVV10": [-1.36, 0.06, 13.0, 13.1, 13.1], "optB88-vdW": [-1.04, 0.09, 12.7, 12.8, 12.9], "RPBE": [-0.33, 0.11, 12.5, 12.6, 12.7], "bonds_at_the_saddle": "C–H 1.45 Å", "log10_prefactor": 13.6}, {"step": "Ru(CH3C(O)CHC(CH2)O)(acac)(CO)2* → Ru(acac)(CO)2* + CH3C(O)CHC(CH2)O*", "rev-vdW-DF2": [-0.6, 0.62, 8.2, 9.3, 10.2], "r²SCAN+rVV10": [-0.4, 0.71, 7.1, 8.5, 9.4], "optB88-vdW": [-0.58, 0.51, 9.3, 10.3, 11.0], "RPBE": [-1.09, 0.0, 13.0, 13.1, 13.1], "bonds_at_the_saddle": "Ru–O 2.67 Å", "log10_prefactor": 14.7}, {"step": "Ru(acac)(CO)2* → Ru(acac)(CO)* + CO*", "rev-vdW-DF2": [-0.36, 0.54, 6.6, 7.5, 8.2], "r²SCAN+rVV10": [-0.49, 0.24, 9.7, 10.1, 10.4], "optB88-vdW": [-0.29, 0.59, 6.1, 7.1, 7.8], "RPBE": [-0.17, 0.91, 2.6, 4.3, 5.4], "bonds_at_the_saddle": "Ru–O 2.69 Å", "log10_prefactor": 12.3}, {"step": "Ru(acac)(CO)* → Ru(acac)* + CO*", "rev-vdW-DF2": [-0.03, 0.52, 7.8, 8.9, 9.6], "r²SCAN+rVV10": [0.06, 0.59, 7.1, 8.2, 9.1], "optB88-vdW": [-0.08, 0.5, 8.0, 9.0, 9.7], "RPBE": [-0.27, 0.4, 9.1, 9.9, 10.5], "bonds_at_the_saddle": "Ru–C 2.95 Å", "log10_prefactor": 13.4}, {"step": "Ru(acac)* → Ru(CH3C(O)CHC(CH2)O)* + H*", "rev-vdW-DF2": [-0.5, 0.27, 11.1, 11.3, 11.5], "r²SCAN+rVV10": [-0.69, 0.17, 12.1, 12.1, 12.2], "optB88-vdW": [-0.34, 0.36, 10.1, 10.5, 10.8], "RPBE": [-0.29, 0.46, 9.0, 9.6, 10.0], "bonds_at_the_saddle": "C–H 1.44 Å", "log10_prefactor": 13.6}, {"step": "Ru(CH3C(O)CHC(CH2)O)* → Ru* + CH3C(O)CHC(CH2)O*", "rev-vdW-DF2": [0.28, 0.7, 5.6, 6.9, 7.9], "r²SCAN+rVV10": [0.34, 0.7, 5.5, 6.9, 7.8], "optB88-vdW": [0.21, 0.61, 6.5, 7.7, 8.5], "RPBE": [0.36, 0.79, 4.6, 6.1, 7.2], "bonds_at_the_saddle": "Ru–O 2.33 Å", "log10_prefactor": 13.1}, {"step": "CH3C(O)CHC(CH2)O* → CH2C(O)CHC(CH2)O* + H*", "times": "2", "rev-vdW-DF2": [-0.16, 0.41, 9.8, 10.3, 10.7], "r²SCAN+rVV10": [-0.25, 0.29, 11.1, 11.4, 11.6], "optB88-vdW": [-0.07, 0.53, 8.6, 9.3, 9.8], "RPBE": [0.04, 0.47, 9.2, 9.8, 10.2], "bonds_at_the_saddle": "C–H 1.42 Å", "log10_prefactor": 13.9}, {"step": "CH2C(O)CHC(CH2)O* → CH2C(O)CHC(CH)O* + H*", "times": "2", "rev-vdW-DF2": [-0.18, 0.29, 11.3, 11.6, 11.8], "r²SCAN+rVV10": [-0.35, 0.21, 12.2, 12.4, 12.5], "optB88-vdW": [-0.13, 0.35, 10.6, 11.1, 11.4], "RPBE": [-0.26, 0.22, 12.1, 12.3, 12.4], "bonds_at_the_saddle": "C–H 1.61 Å", "log10_prefactor": 14.2}, {"step": "CH2C(O)CHC(CH)O* → CH2CCHC(CH)O* + O*", "times": "2", "rev-vdW-DF2": [-0.4, 0.85, 4.6, 6.1, 7.1], "r²SCAN+rVV10": [-0.44, 0.8, 5.2, 6.5, 7.5], "optB88-vdW": [-0.42, 0.88, 4.3, 5.8, 6.9], "RPBE": [-0.23, 0.94, 3.6, 5.2, 6.4], "bonds_at_the_saddle": "C–O 1.91 Å", "log10_prefactor": 13.5}, {"step": "CH2CCHC(CH)O* → CH2CCHCO* + CH*", "times": "2", "rev-vdW-DF2": [-0.32, 0.49, 8.3, 9.2, 9.8], "r²SCAN+rVV10": [-0.53, 0.4, 9.3, 10.0, 10.5], "optB88-vdW": [-0.2, 0.56, 7.6, 8.6, 9.3], "RPBE": [-0.36, 0.5, 8.3, 9.1, 9.8], "bonds_at_the_saddle": "C–C 1.99 Å", "log10_prefactor": 13.5}, {"step": "CH2CCHCO* → CHCCHCO* + H*", "times": "2", "rev-vdW-DF2": [-0.62, 0.08, 13.0, 13.0, 13.1], "r²SCAN+rVV10": [-0.71, 0.07, 13.0, 13.1, 13.1], "optB88-vdW": [-0.58, 0.12, 12.5, 12.6, 12.7], "RPBE": [-0.58, 0.1, 12.7, 12.8, 12.9], "bonds_at_the_saddle": "C–H 1.47 Å", "log10_prefactor": 13.7}, {"step": "CHCCHCO* → CHCCH* + CO*", "times": "2", "rev-vdW-DF2": [-0.19, 0.71, 6.3, 7.6, 8.5], "r²SCAN+rVV10": [-0.2, 0.75, 5.9, 7.3, 8.2], "optB88-vdW": [-0.2, 0.71, 6.3, 7.6, 8.5], "RPBE": [-0.5, 0.47, 8.9, 9.7, 10.3], "bonds_at_the_saddle": "C–C 1.81 Å", "log10_prefactor": 13.9}, {"step": "CHCCH* → CHCC* + H*", "times": "2", "rev-vdW-DF2": [-0.28, 0.6, 8.1, 9.0, 9.7], "r²SCAN+rVV10": [-0.42, 0.56, 8.5, 9.4, 10.0], "optB88-vdW": [-0.26, 0.63, 7.8, 8.8, 9.5], "RPBE": [-0.22, 0.66, 7.4, 8.5, 9.3], "bonds_at_the_saddle": "C–H 1.53 Å", "log10_prefactor": 14.3}, {"step": "CHCC* → CCC* + H*", "times": "2", "rev-vdW-DF2": [0.17, 0.91, 4.9, 6.4, 7.4], "r²SCAN+rVV10": [0.06, 0.89, 5.1, 6.6, 7.6], "optB88-vdW": [0.23, 0.98, 4.1, 5.7, 6.9], "RPBE": [0.24, 0.98, 4.1, 5.8, 6.9], "bonds_at_the_saddle": "C–H 1.55 Å", "log10_prefactor": 14.4}, {"step": "CH* → C* + H*", "times": "2", "rev-vdW-DF2": [-0.02, 0.95, 4.3, 5.9, 7.0], "r²SCAN+rVV10": [-0.11, 0.96, 4.2, 5.8, 6.9], "optB88-vdW": [0.02, 1.0, 3.8, 5.5, 6.6], "RPBE": [0.03, 1.01, 3.7, 5.4, 6.6], "bonds_at_the_saddle": "C–H 1.61 Å", "log10_prefactor": 14.3}, {"step": "CCC* + C* → CCCC*", "times": "2", "rev-vdW-DF2": [0.07, 1.35, -1.5, 1.0, 2.8], "r²SCAN+rVV10": [0.18, 1.47, -2.8, 0.0, 1.9], "optB88-vdW": [0.06, 1.36, -1.6, 0.9, 2.7], "RPBE": [0.12, 1.35, -1.5, 1.0, 2.8], "bonds_at_the_saddle": "C–C 1.96 Å", "log10_prefactor": 12.9}, {"step": "C* + O* → CO*", "times": "2", "rev-vdW-DF2": [0.01, 1.74, -5.5, -2.3, 0.0], "r²SCAN+rVV10": [0.24, 1.99, -8.2, -4.5, -1.9], "optB88-vdW": [-0.01, 1.74, -5.5, -2.3, 0.0], "RPBE": [-0.45, 1.68, -4.8, -1.7, 0.5], "bonds_at_the_saddle": "C–O 1.71 Å", "log10_prefactor": 13.0}, {"step": "CO* → CO(g)", "times": "6", "rev-vdW-DF2": [2.26, 2.26, -7.7, -3.7, -0.9], "r²SCAN+rVV10": [2.42, 2.42, -9.4, -5.1, -2.1], "optB88-vdW": [2.2, 2.2, -7.1, -3.2, -0.5], "RPBE": [1.9, 1.9, -3.9, -0.5, 1.8], "log10_prefactor": 16.2}, {"step": "2 H* → H2*, with no saddle by assumption", "times": "7", "note": "Many starts of H2* fell apart as they relaxed on the learned potential PET-MAD, so the simulation lets it split and rejoin with no saddle, beside any path that has one. DFT didn't test that.", "reaction_energy_eV": {"rev-vdW-DF2": 0.52, "r²SCAN+rVV10": 0.66, "optB88-vdW": 0.5, "RPBE": 0.49}}, {"step": "H2* → H2(g)", "times": "7", "rev-vdW-DF2": [0.78, 0.78, 6.4, 7.8, 8.7], "r²SCAN+rVV10": [0.94, 0.94, 4.7, 6.4, 7.5], "optB88-vdW": [0.69, 0.69, 7.4, 8.6, 9.4], "RPBE": [0.56, 0.56, 8.7, 9.7, 10.4], "log10_prefactor": 14.7}, {"step": "Ru* → Ru(s)", "reaction_energy_eV": {"rev-vdW-DF2": -1.53, "r²SCAN+rVV10": -1.58, "optB88-vdW": -1.46, "RPBE": -1.42}}, {"step": "1/2 Ru(s) + Al* → 1/2 RuAl2(s)", "times": "2", "reaction_energy_eV": {"rev-vdW-DF2": -0.15, "r²SCAN+rVV10": -0.28, "optB88-vdW": -0.12, "RPBE": -0.4}}]}, {"dose": "Al(CH3)3", "sum": "2 Al(CH3)3(g) + 4 Al* → 6 Al(CH3)*", "steps": [{"step": "Al(CH3)3(g) → Al(CH3)3*", "times": "2", "rev-vdW-DF2": [-1.85, 0.0, 5.0, 4.9, 4.9], "r²SCAN+rVV10": [-2.16, 0.0, 5.0, 4.9, 4.9], "optB88-vdW": [-1.77, 0.0, 5.0, 4.9, 4.9], "RPBE": [-0.73, 0.0, 5.0, 4.9, 4.8]}, {"step": "Al(CH3)3* → Al(CH3)2* + CH3*", "times": "2", "note": "In DFT further bonds parted beyond its top.", "rev-vdW-DF2": [-0.37, 0.09, 11.5, 11.6, 11.7], "r²SCAN+rVV10": [-0.41, 0.11, 11.2, 11.4, 11.5], "optB88-vdW": [-0.26, 0.11, 11.2, 11.4, 11.5], "RPBE": [-0.27, 0.11, 11.2, 11.4, 11.5], "bonds_at_the_saddle": "Al–C 2.38 Å", "log10_prefactor": 12.4}, {"step": "Al(CH3)2* → Al(CH3)* + CH3*", "times": "2", "note": "Its lowest proposed path had no saddle. Any further barrier is the height of a pose on that path over the lowest one.", "rev-vdW-DF2": [-0.22, 0.0, 12.2, 12.2, 12.2], "r²SCAN+rVV10": [-0.26, 0.0, 12.2, 12.2, 12.2], "optB88-vdW": [-0.15, 0.0, 12.2, 12.2, 12.2], "RPBE": [-0.13, 0.0, 12.2, 12.2, 12.2], "log10_prefactor": 12.2}, {"step": "Al* + CH3* → Al(CH3)*", "times": "4", "rev-vdW-DF2": [-0.32, 0.56, 7.0, 8.1, 8.9], "r²SCAN+rVV10": [-0.33, 0.65, 6.1, 7.3, 8.2], "optB88-vdW": [-0.43, 0.51, 7.5, 8.5, 9.2], "RPBE": [-0.76, 0.45, 8.1, 9.0, 9.6], "bonds_at_the_saddle": "Al–C 2.45 Å", "log10_prefactor": 13.0}]}, {"dose": "H2", "sum": "6 Al(CH3)* + 2 CCCC* + 15 H2(g) → 6 Al* + 12 CH4(g) + 2 C*", "steps": [{"step": "CCCC* → CCC* + C*", "times": "2", "rev-vdW-DF2": [-0.07, 1.28, 0.2, 2.5, 4.1], "r²SCAN+rVV10": [-0.18, 1.29, 0.1, 2.4, 4.1], "optB88-vdW": [-0.06, 1.31, -0.1, 2.2, 3.9], "RPBE": [-0.12, 1.23, 0.7, 2.9, 4.5], "bonds_at_the_saddle": "C–C 1.96 Å", "log10_prefactor": 13.7}, {"step": "CCC* → C2* + C*", "times": "2", "rev-vdW-DF2": [-0.3, 1.0, 2.8, 4.6, 5.9], "r²SCAN+rVV10": [-0.37, 1.02, 2.6, 4.4, 5.7], "optB88-vdW": [-0.32, 1.0, 2.7, 4.6, 5.9], "RPBE": [-0.2, 1.02, 2.6, 4.4, 5.7], "bonds_at_the_saddle": "C–C 1.98 Å", "log10_prefactor": 13.4}, {"step": "H2(g) → H2*", "times": "15", "rev-vdW-DF2": [-0.78, 0.0, 5.8, 5.7, 5.7], "r²SCAN+rVV10": [-0.94, 0.0, 5.8, 5.7, 5.7], "optB88-vdW": [-0.69, 0.0, 5.8, 5.7, 5.7], "RPBE": [-0.56, 0.0, 5.8, 5.7, 5.7]}, {"step": "Al(CH3)* → Al* + CH3*", "times": "6", "rev-vdW-DF2": [0.32, 0.88, 2.7, 4.2, 5.3], "r²SCAN+rVV10": [0.33, 0.97, 1.7, 3.4, 4.7], "optB88-vdW": [0.43, 0.94, 2.0, 3.7, 4.9], "RPBE": [0.76, 1.21, -0.9, 1.3, 2.9], "bonds_at_the_saddle": "Al–C 2.45 Å", "log10_prefactor": 12.0}, {"step": "H2* → 2 H*, with no saddle by assumption", "times": "15", "note": "Many starts of H2* fell apart as they relaxed on the learned potential PET-MAD, so the simulation lets it split and rejoin with no saddle, beside any path that has one. DFT didn't test that.", "reaction_energy_eV": {"rev-vdW-DF2": -0.52, "r²SCAN+rVV10": -0.66, "optB88-vdW": -0.5, "RPBE": -0.49}}, {"step": "C2* + H* → CHC*", "times": "2", "rev-vdW-DF2": [-0.3, 0.9, 4.0, 5.7, 6.9], "r²SCAN+rVV10": [-0.21, 0.99, 3.1, 4.9, 6.2], "optB88-vdW": [-0.31, 0.93, 3.7, 5.5, 6.7], "RPBE": [-0.38, 0.82, 4.9, 6.4, 7.5], "bonds_at_the_saddle": "C–H 1.50 Å", "log10_prefactor": 13.6}, {"step": "CHC* + H* → C2H2*", "times": "2", "rev-vdW-DF2": [-0.31, 0.96, 3.9, 5.7, 6.9], "r²SCAN+rVV10": [-0.24, 1.09, 2.5, 4.5, 6.0], "optB88-vdW": [-0.33, 0.98, 3.7, 5.5, 6.8], "RPBE": [-0.37, 0.88, 4.7, 6.3, 7.5], "bonds_at_the_saddle": "C–H 1.53 Å", "log10_prefactor": 14.1}, {"step": "C2H2* → 2 CH*", "times": "2", "rev-vdW-DF2": [-0.08, 1.3, -0.2, 2.2, 3.8], "r²SCAN+rVV10": [-0.22, 1.3, -0.1, 2.2, 3.9], "optB88-vdW": [-0.03, 1.3, -0.2, 2.2, 3.8], "RPBE": [-0.1, 1.32, -0.3, 2.0, 3.7], "bonds_at_the_saddle": "C–C 2.08 Å", "log10_prefactor": 13.6}, {"step": "C* + H* → CH*", "times": "2", "rev-vdW-DF2": [0.02, 0.97, 2.9, 4.8, 6.0], "r²SCAN+rVV10": [0.11, 1.08, 1.9, 3.9, 5.3], "optB88-vdW": [-0.02, 0.98, 2.9, 4.7, 6.0], "RPBE": [-0.03, 0.98, 2.9, 4.7, 6.0], "bonds_at_the_saddle": "C–H 1.61 Å", "log10_prefactor": 13.3}, {"step": "CH* + H* → CH2*", "times": "6", "rev-vdW-DF2": [0.67, 0.87, 3.7, 5.4, 6.5], "r²SCAN+rVV10": [0.82, 0.99, 2.4, 4.3, 5.6], "optB88-vdW": [0.6, 0.87, 3.8, 5.4, 6.6], "RPBE": [0.61, 0.85, 3.9, 5.6, 6.7], "bonds_at_the_saddle": "C–H 1.40 Å", "log10_prefactor": 13.1}, {"step": "CH2* + H* → CH3*", "times": "6", "rev-vdW-DF2": [0.27, 0.57, 6.8, 8.0, 8.7], "r²SCAN+rVV10": [0.37, 0.68, 5.6, 7.0, 7.9], "optB88-vdW": [0.24, 0.57, 6.8, 8.0, 8.7], "RPBE": [0.24, 0.55, 7.0, 8.1, 8.9], "bonds_at_the_saddle": "C–H 1.59 Å", "log10_prefactor": 13.0}, {"step": "CH3* + H* → CH4*", "times": "12", "rev-vdW-DF2": [0.2, 0.79, 5.4, 7.0, 8.2], "r²SCAN+rVV10": [0.37, 0.97, 3.5, 5.5, 6.8], "optB88-vdW": [0.04, 0.73, 6.1, 7.6, 8.7], "RPBE": [-0.13, 0.62, 7.3, 8.6, 9.5], "bonds_at_the_saddle": "C–H 1.55 Å", "log10_prefactor": 14.0}, {"step": "CH4* → CH4(g)", "times": "12", "rev-vdW-DF2": [0.2, 0.2, 11.3, 11.5, 11.6], "r²SCAN+rVV10": [0.25, 0.25, 10.7, 11.0, 11.2], "optB88-vdW": [0.22, 0.22, 11.0, 11.3, 11.4], "RPBE": [-0.13, 0.0, 13.0, 13.1, 13.1], "log10_prefactor": 13.2}]}]}, "competing_reactions": {"fastest_steps_of_each_reactant_and_ligand": {"Ru(acac)2(CO)2*": [{"step": "Ru(acac)2(CO)2* → Ru(CH3C(O)CHC(CH2)O)(acac)(CO)2* + H*", "values": "as above"}, {"step": "Ru(acac)2(CO)2* → Ru(acac)2(CO)* + CO*", "rev-vdW-DF2": [-1.42, 0.45, 8.2, 9.2, 9.9], "r²SCAN+rVV10": [-1.41, 0.51, 7.6, 8.7, 9.5], "optB88-vdW": [-1.36, 0.38, 9.0, 9.9, 10.5], "RPBE": [-1.05, 0.1, 11.9, 12.3, 12.5], "bonds_at_the_saddle": "Ru–C 2.77 Å", "log10_prefactor": 13.2}, {"step": "Ru(acac)2(CO)2* → Ru(acac)(CO)2* + acac*", "note": "Its top is the highest of several saddles.", "rev-vdW-DF2": [-1.62, 0.67, 6.0, 7.3, 8.2], "r²SCAN+rVV10": [-1.44, 0.8, 4.6, 6.2, 7.2], "optB88-vdW": [-1.52, 0.73, 5.3, 6.7, 7.7], "RPBE": [-1.4, 0.59, 6.9, 8.0, 8.8], "bonds_at_the_saddle": "Ru–O 2.59 Å", "log10_prefactor": 13.2}, {"step": "Ru(acac)2(CO)2* → Ru(acac)2(CO)2(g)", "rev-vdW-DF2": [3.11, 3.11, -11.7, -5.8, -1.6], "r²SCAN+rVV10": [3.69, 3.69, -17.9, -10.9, -6.0], "optB88-vdW": [3.01, 3.01, -10.6, -4.9, -0.9], "RPBE": [-0.2, 0.0, 13.0, 13.1, 13.1], "log10_prefactor": 21.6}], "Al(CH3)3*": [{"step": "Al(CH3)3* → Al(CH3)2* + CH3*", "values": "as above"}, {"step": "Al(CH3)3* → Al(CH3)3(g)", "rev-vdW-DF2": [1.85, 1.85, -0.7, 2.6, 4.9], "r²SCAN+rVV10": [2.16, 2.16, -4.0, -0.2, 2.5], "optB88-vdW": [1.77, 1.77, 0.2, 3.3, 5.5], "RPBE": [0.73, 0.73, 11.3, 12.5, 13.1], "log10_prefactor": 18.9}], "H2*": [{"step": "H2* → 2 H*", "rev-vdW-DF2": [-0.52, 0.02, 13.0, 13.1, 13.1], "r²SCAN+rVV10": [-0.66, 0.01, 13.0, 13.1, 13.1], "optB88-vdW": [-0.5, 0.03, 13.0, 13.1, 13.1], "RPBE": [-0.49, 0.02, 13.0, 13.1, 13.1], "bonds_at_the_saddle": "H–H 1.18 Å", "log10_prefactor": 13.2}, {"step": "H2* → H2(g)", "values": "as above"}], "acac*": [{"step": "acac* → CH3C(O)CHC(CH2)O* + H*", "rev-vdW-DF2": [-0.18, 0.48, 8.9, 9.6, 10.1], "r²SCAN+rVV10": [-0.32, 0.3, 10.8, 11.2, 11.4], "optB88-vdW": [-0.11, 0.57, 7.9, 8.8, 9.4], "RPBE": [-0.02, 0.64, 7.1, 8.1, 8.8], "bonds_at_the_saddle": "C–H 1.52 Å", "log10_prefactor": 13.8}, {"step": "acac* → CH3CCHC(CH3)O* + O*", "rev-vdW-DF2": [-0.51, 0.51, 8.3, 9.1, 9.8], "r²SCAN+rVV10": [-0.71, 0.58, 7.5, 8.5, 9.2], "optB88-vdW": [-0.53, 0.45, 8.9, 9.6, 10.2], "RPBE": [-0.45, 0.55, 7.8, 8.8, 9.5], "bonds_at_the_saddle": "C–O 1.94 Å", "log10_prefactor": 13.6}, {"step": "acac* → CH3C(CH)O* + CH3CO*", "rev-vdW-DF2": [-0.35, 0.74, 6.1, 7.4, 8.3], "r²SCAN+rVV10": [-0.51, 0.77, 5.7, 7.1, 8.1], "optB88-vdW": [-0.3, 0.77, 5.8, 7.1, 8.1], "RPBE": [-0.47, 0.64, 7.1, 8.3, 9.1], "bonds_at_the_saddle": "C–C 1.81 Å", "log10_prefactor": 13.9}], "CO*": [{"step": "CO* → C* + O*", "rev-vdW-DF2": [-0.01, 1.72, -5.9, -2.8, -0.6], "r²SCAN+rVV10": [-0.24, 1.76, -6.2, -3.1, -0.8], "optB88-vdW": [0.01, 1.74, -6.1, -3.0, -0.8], "RPBE": [0.45, 2.13, -10.2, -6.3, -3.6], "bonds_at_the_saddle": "C–O 1.71 Å", "log10_prefactor": 12.4}, {"step": "CO* → CO(g)", "values": "as above"}], "CH3*": [{"step": "CH3* → CH2* + H*", "rev-vdW-DF2": [-0.27, 0.3, 10.8, 11.2, 11.5], "r²SCAN+rVV10": [-0.37, 0.31, 10.6, 11.1, 11.4], "optB88-vdW": [-0.24, 0.33, 10.4, 10.9, 11.2], "RPBE": [-0.24, 0.32, 10.6, 11.1, 11.4], "bonds_at_the_saddle": "C–H 1.59 Å", "log10_prefactor": 13.8}, {"step": "CH3* → CH3(g)", "rev-vdW-DF2": [2.2, 2.2, -6.2, -2.2, 0.5], "r²SCAN+rVV10": [2.17, 2.17, -5.8, -1.9, 0.8], "optB88-vdW": [2.08, 2.08, -4.8, -1.1, 1.5], "RPBE": [1.58, 1.58, 0.4, 3.2, 5.2], "log10_prefactor": 17.1}]}, "the_precursor_alone": {"about": "One dose and purge of the precursor on the clean face at 400 °C, in rev-vdW-DF2's simulation.", "gases_given_off_less_taken_up_per_nm2": {"H2(g)": 15, "CO(g)": 13, "Ru(acac)2(CO)2(g)": -2.2, "CO2(g)": 0.11}, "left_on_each_nm2": {"CCCC*": 2.9, "C*": 1.2, "Al*": 0.15, "CCC*": 0.11}, "one_of_its_routes": "Ru(acac)2(CO)2(g) → Ru(s) + 3/2 CCCC* + 6 CO(g) + 7 H2(g)", "steps": [{"step": "Ru(acac)2(CO)2(g) → Ru(acac)2(CO)2*", "values": "as above"}, {"step": "Ru(acac)2(CO)2* → Ru(CH3C(O)CHC(CH2)O)(acac)(CO)2* + H*", "values": "as above"}, {"step": "Ru(CH3C(O)CHC(CH2)O)(acac)(CO)2* → Ru(acac)(CO)2* + CH3C(O)CHC(CH2)O*", "values": "as above"}, {"step": "Ru(acac)(CO)2* → Ru(acac)(CO)* + CO*", "values": "as above"}, {"step": "Ru(acac)(CO)* → Ru(acac)* + CO*", "values": "as above"}, {"step": "Ru(acac)* → Ru(CH3C(O)CHC(CH2)O)* + H*", "values": "as above"}, {"step": "Ru(CH3C(O)CHC(CH2)O)* → Ru* + CH3C(O)CHC(CH2)O*", "values": "as above"}, {"step": "CH3C(O)CHC(CH2)O* → CH2C(O)CHC(CH2)O* + H*", "times": "2", "values": "as above"}, {"step": "CH2C(O)CHC(CH2)O* → CH2C(O)CHC(CH)O* + H*", "times": "2", "values": "as above"}, {"step": "CH2C(O)CHC(CH)O* → CH2CCHC(CH)O* + O*", "times": "2", "values": "as above"}, {"step": "CH2CCHC(CH)O* → CH2CCHCO* + CH*", "times": "2", "values": "as above"}, {"step": "CH2CCHCO* → CHCCHCO* + H*", "times": "2", "values": "as above"}, {"step": "CHCCHCO* → CHCCH* + CO*", "times": "2", "values": "as above"}, {"step": "CHCCH* → CHCC* + H*", "times": "2", "values": "as above"}, {"step": "CHCC* → CCC* + H*", "times": "2", "values": "as above"}, {"step": "CCC* → C2* + C*", "times": "1/2", "values": "as above"}, {"step": "C2* → 2 C*", "times": "1/2", "rev-vdW-DF2": [-0.73, 1.11, 1.5, 3.5, 4.9], "r²SCAN+rVV10": [-0.88, 1.13, 1.3, 3.4, 4.8], "optB88-vdW": [-0.63, 1.2, 0.5, 2.7, 4.2], "RPBE": [-0.8, 1.32, -0.7, 1.7, 3.4], "bonds_at_the_saddle": "C–C 1.94 Å", "log10_prefactor": 13.3}, {"step": "CH* → C* + H*", "times": "2", "values": "as above"}, {"step": "CCC* + C* → CCCC*", "times": "3/2", "values": "as above"}, {"step": "C* + O* → CO*", "times": "2", "values": "as above"}, {"step": "CO* → CO(g)", "times": "6", "values": "as above"}, {"step": "2 H* → H2*, with no saddle by assumption", "times": "7", "values": "as above"}, {"step": "H2* → H2(g)", "times": "7", "values": "as above"}, {"step": "Ru* → Ru(s)", "values": "as above"}]}, "by_thermodynamics": {"about": "Each reactant's most favourable overall reaction by itself or with the film, whatever its rate, among the calculated solids and this network's gases, by rev-vdW-DF2's free energy at 300 °C.", "Ru(acac)2(CO)2": {"reaction": "4 RuAl(s) + Ru(acac)2(CO)2(g) → 2 Al2O3(s) + 5 Ru(s) + 17/2 C(s) + 7/2 CH4(g)", "electronic energy, and free energy at 200, 300 and 400 °C with each gas at 1 bar, in eV": {"rev-vdW-DF2": [-18.55, -19.09, -19.15, -19.19], "r²SCAN+rVV10": [-19.54, -20.08, -20.14, -20.18], "optB88-vdW": [-19.44, -19.98, -20.04, -20.08], "RPBE": [-13.99, -14.53, -14.59, -14.63]}, "agreement": "The functionals agree on the sign at 300 °C, where they differ by up to 5.55 eV, or 30% of its mean size."}, "Al(CH3)3": {"reaction": "2 RuAl(s) + Al(CH3)3(g) → Ru2Al3(s) + 3/4 C(s) + 9/4 CH4(g)", "electronic energy, and free energy at 200, 300 and 400 °C with each gas at 1 bar, in eV": {"rev-vdW-DF2": [-2.11, -2.4, -2.47, -2.52], "r²SCAN+rVV10": [-2.29, -2.58, -2.64, -2.7], "optB88-vdW": [-1.95, -2.24, -2.3, -2.36], "RPBE": [-1.98, -2.27, -2.34, -2.4]}, "agreement": "The functionals agree on the sign at 300 °C, where they differ by up to 0.34 eV, or 14% of its mean size."}, "H2": "none"}, "decomposition_in_the_gas": {"method": "Single points in Gaussian bases in our DFT code, on PBE0-D3(BJ) structures, for the single steps that a search with the learned potential OrbMol-v2 found likeliest. Saddles have transition-state theory's rates, and bonds that break without one a ceiling, from rejoining at every collision. The rates are for 10 Pa of the vapour in 100 Pa of N2, and are forward ones alone, so less is lost where the products rejoin. Surfaces, chains and routes of several steps aren't counted, and can be far faster. Against 5 measured rates of silanes' and aluminium alkyls' eliminations at high pressure, the rates were off by a mean factor of 18.1 in ωB97M-V, 19.8 in PBE0-D3(BJ) and 86.0 in r²SCAN-D4. As free-energy barriers, in ωB97M-V, 8 differences between them of over 0.2 eV (0.68 on average) were 29% off, and 100% had the right sign. So ωB97M-V missed our pass mark (tenfold, with differences under 50% off and 85% right in sign). No transition metal's rate was checked, nor the slowing at low pressure. These rates aren't in the simulation.", "Ru(acac)2(CO)2": {"fastest_at_400_°C": "Ru(acac)2(CO)2 → Ru(acac)2(CO) + CO", "log10 of a ceiling on the calculated channels' forward rate per second at 200, 300 and 400 °C": {"ωB97M-V": [0.8, 3.8, 5.8], "PBE0-D3(BJ)": [-1.2, 2.2, 4.5], "r²SCAN-D4": [-3.8, 0.0, 2.6], "ωB97M(2)": [-1.1, 2.2, 4.6], "CCSD(T)": [-0.4, 2.8, 5.1]}}, "Al(CH3)3": {"fastest_at_400_°C": "Al(CH3)3 → Al(CH3)2 + CH3", "log10 of a ceiling on the calculated channels' forward rate per second at 200, 300 and 400 °C": {"ωB97M-V": [-21.6, -14.8, -9.9], "PBE0-D3(BJ)": [-18.9, -12.6, -8.1], "r²SCAN-D4": [-17.6, -11.4, -7.1], "ωB97M(2)": [-21.1, -14.3, -9.6], "CCSD(T)": [-20.3, -13.7, -9.0]}}, "H2": {"fastest_at_400_°C": "H2 → 2 H", "log10 of a ceiling on the calculated channels' forward rate per second at 200, 300 and 400 °C": {"ωB97M-V": [-39.8, -31.6, -25.8], "PBE0-D3(BJ)": [-38.0, -30.1, -24.5], "r²SCAN-D4": [-39.4, -31.3, -25.6], "ωB97M(2)": [-39.8, -31.6, -25.8], "CCSD(T)": [-40.2, -31.9, -26.1]}}}}, "simulated_growth": {"about": "Simulated every 25 °C. Growth is the metal's atoms a nm² in the last cycle, and counts from 0.15. It's unlimited, as in chemical vapour deposition, if it's over 30 or if a dose of the precursor by itself still deposits over a quarter as much after 200 to 1,900 s of it, on the shared steps, which lack any traps or routes that this cycle's add. That deposit may then still be changing, by tenfold or more. What one reactant deposits otherwise is named at about that share, and etching is a net loss of the metal. Such rates assume an endless supply of gas. Self-limited growth needn't be saturated, since the cycle may clear the residues that stop a reactant by itself. A window is where growth is self-limited, the metal's share of the deposit is within 9 at.% of the film's, the precursor doesn't go on depositing with its residues, and no foreign solid is named. One is named only if it's favoured at the end of every dose (in unlimited growth, of the precursor's), among the elements and the incomplete set of compounds, nearly all binary, that were calculated. The face also has to hold over one atom a nm² of each of its foreign elements, even if only in whole ligands, so a solid may be favoured within a window too. Of several, the one that gains most for each of its atoms is named, though another may be more stable. Wherever growth passed those tests as self-limited, up to five cycles were also run with the precursor's dose 100 times as long, and likewise with that of any co-reactant with Al or Zn. The precursor's part of a deposit is its metal, and that co-reactant's is all the rest. Unless that part was then under 4.5 atoms a nm², or under 7.5 times the usual growth, whole runs followed with the dose 10 and 100 times as long, and one that swings gives its mean. A rise from one length to the next is steep if each usual dose's length adds over 0.15 atoms a nm², and over a quarter of the usual growth. Growth doesn't count as self-limited where that part passes 45 atoms a nm² (80 for the precursor on a metal, with a co-reactant of Si or B, or with one of Al or Zn where the precursor alone deposits under 0.15) with or after a steep rise, even if it then levels off. Where the hundredfold dose gave under 45, but over 13.5 and over 22.5 times the usual growth, a dose 1,000 times as long was run too, which counts only if its own rise is steep. All those runs start from the clean face, which a longer dose can poison sooner, so a rise can be missed. The amounts are given up to 400 °C, and not for the further runs. All four functionals put every checked deposition from a halide, a carbonyl or RuO4 too far uphill, by about half of its enthalpy's mean size, so a lack of growth, or etching, may be false even where they agree.", "doubt": "The precursor's carbon has no sink in the model's main runs, so any that stays shuts the face, and limits the growth by assumption. A lack of deposition by the precursor alone, or a window's upper end, is therefore no sign that it's stable. In the other limit, if its carbon can also become graphite with no barrier, which may be too easy, the precursor alone first goes on depositing at 450 °C in rev-vdW-DF2. Only bare C atoms and chains become graphite, so any other fragments can jam the face, and delay that by over 100 K. Whether rev-vdW-DF2 has a window rests on which adsorbates are assumed to crowd each other.", "rev-vdW-DF2": {"outcomes": {"50 to 125 °C": "no growth of RuAl, with solid Al2O3 favoured", "150 °C": "no growth of RuAl", "175 to 200 °C": "no growth of RuAl, with solid C favoured", "225 °C": "no growth of RuAl", "250 to 275 °C": "no growth of RuAl, with solid Al4C3 favoured", "300 °C": "self-limited growth, off the film's composition, with solid C favoured", "325 to 375 °C": "self-limited growth, off the film's composition, with solid Al4C3 favoured", "400 to 450 °C": "self-limited growth, off the film's composition", "475 to 500 °C": "self-limited growth, off the film's composition, with solid Al4C3 favoured", "525 °C": "growth, off the film's composition, with solid Al4C3 favoured; the co-reactant by itself, from the clean face, goes on depositing its own metal", "550 to 575 °C": "growth, off the film's composition, with solid Al4C3 favoured; a dose converts or removes nearly all of the main solid within reach, so the amounts may depend on that assumed depth; the co-reactant by itself, from the clean face, goes on depositing its own metal", "600 to 625 °C": "growth, off the film's composition, with solid Al4C3 favoured; the co-reactant by itself, from the clean face, goes on depositing its own metal", "650 °C": "growth, off the film's composition, with solid Al4C3 favoured; a dose converts or removes nearly all of the main solid within reach, so the amounts may depend on that assumed depth; the co-reactant by itself, from the clean face, goes on depositing its own metal"}, "°C": [100, 150, 200, 250, 300, 350, 400], "Ru in a cycle": [0, 0.006, 0, 0, 1.1, 1.6, 2.1], "Al in a cycle": [0, 0.042, 0.036, 0.071, 2.3, 3.8, 4.7], "Ru from the precursor alone, with no sink for its carbon": [0, 0, 0.0056, 0, 0.0059, 0.012, 0], "Ru from the precursor alone, if its residues can form solids, and its carbon graphite, with no barrier": [0, 0, 0.018, 0, 0, 0, 0], "still_changing_in_the_last_cycle": "100 to 175 and 225 to 250 °C", "C left in broken ligands by its first dose": [10, 8.5, 7.5, 7.8, 12, 10, 13], "at_275_°C_where_the_cycles_give_no_growth": {"left_on_each_nm2": {"Al*": 14, "Al(CH3)*": 7.5, "CCCC*": 1.7, "CCCHCC*": 1.6}, "most_limiting_step": "CH3* + H* → CH4*, in the dose and purge of H2. Its barrier on the bare face is 0.79 eV. Made ten times faster both ways, it raises the growth a few cycles later from 0.02 to 0.18, the most of 40 tried that pile up no residue. Over the last 20 of 200 more cycles the mean growth is 0.19 with that haste, and 0.02 without."}}, "r²SCAN+rVV10": {"outcomes": {"50 to 150 °C": "no growth of RuAl, with solid Al2O3 favoured", "175 to 275 °C": "no growth of RuAl", "300 °C": "no growth of RuAl, with solid Al4C3 favoured", "325 °C": "self-limited growth, off the film's composition, with solid Al4C3 favoured", "350 °C": "self-limited growth, off the film's composition", "375 to 550 °C": "self-limited growth, off the film's composition, with solid Al4C3 favoured", "575 to 600 °C": "growth, off the film's composition, with solid Al4C3 favoured; the co-reactant by itself, from the clean face, goes on depositing its own metal", "625 °C": "growth, off the film's composition, with solid Al4C3 favoured; a dose converts or removes nearly all of the main solid within reach, so the amounts may depend on that assumed depth; the co-reactant by itself, from the clean face, goes on depositing its own metal", "650 °C": "growth, off the film's composition, with solid Al4C3 favoured; the co-reactant by itself, from the clean face, goes on depositing its own metal"}, "°C": [100, 150, 200, 250, 300, 350, 400], "Ru in a cycle": [0, 0, 0, 0, 0.036, 1.5, 1.4], "Al in a cycle": [0, 0.021, 0, 0.017, 0.71, 3.1, 4.3], "Ru from the precursor alone, with no sink for its carbon": [0, 0, 0, 0, 0, 0, 0], "Ru from the precursor alone, if its residues can form solids, and its carbon graphite, with no barrier": [0, 0, 0, 0.018, 0, 0, 0], "still_changing_in_the_last_cycle": "150 to 200 and 250 to 275 °C", "C left in broken ligands by its first dose": [11, 9.8, 7.7, 7.1, 9.8, 12, 11], "at_300_°C_where_the_cycles_give_no_growth": {"left_on_each_nm2": {"Al*": 14, "Al(CH3)*": 6.2, "CCCC*": 2.4, "CCCHCC*": 0.95}, "most_limiting_step": "CH3* + H* → CH4*, in the dose and purge of H2. Its barrier on the bare face is 0.97 eV. Made ten times faster both ways, it raises the growth a few cycles later from 0.036 to 0.34, the most of 38 tried that pile up no residue. Over the last 20 of 200 more cycles the mean growth is 0.34 with that haste, and 0.037 without."}}, "optB88-vdW": {"outcomes": {"50 to 100 °C": "no growth of RuAl, with solid Al2O3 favoured", "125 to 150 °C": "no growth of RuAl, with solid Al4C3 favoured", "175 °C": "no growth of RuAl", "200 °C": "no growth of RuAl, with solid C favoured", "225 to 250 °C": "no growth of RuAl, with solid Al4C3 favoured", "275 °C": "self-limited growth, off the film's composition, with solid Al4C3 favoured", "300 to 325 °C": "self-limited growth, off the film's composition, with solid Al2O3 favoured", "350 to 400 °C": "self-limited growth, off the film's composition, with solid C favoured", "425 to 525 °C": "self-limited growth, off the film's composition, with solid Al4C3 favoured", "550 °C": "growth, off the film's composition, with solid Al4C3 favoured; the co-reactant by itself, from the clean face, goes on depositing its own metal", "575 to 625 °C": "growth, off the film's composition, with solid Al4C3 favoured; a dose converts or removes nearly all of the main solid within reach, so the amounts may depend on that assumed depth; the co-reactant by itself, from the clean face, goes on depositing its own metal", "650 °C": "growth, off the film's composition, with solid Al4C3 favoured; the co-reactant by itself, from the clean face, goes on depositing its own metal"}, "°C": [100, 150, 200, 250, 300, 350, 400], "Ru in a cycle": [0.0092, 0, 0, 0.034, 1.4, 1.8, 2.1], "Al in a cycle": [0.053, 0.021, 0.037, 0.095, 2.4, 3.8], "Ru from the precursor alone, with no sink for its carbon": [0, 0, 0, 0, 0, 0, 0], "Ru from the precursor alone, if its residues can form solids, and its carbon graphite, with no barrier": [0, 0, 0.018, 0, 0, 0, 0], "still_changing_in_the_last_cycle": "100 and 200 to 250 °C", "C left in broken ligands by its first dose": [9.7, 8.3, 8.0, 9.1, 12, 10, 12], "at_250_°C_where_the_cycles_give_no_growth": {"left_on_each_nm2": {"Al*": 13, "Al(CH3)*": 7.7, "CCCC*": 2.9, "CCCHCC*": 0.88}}}, "RPBE": {"outcomes": {"50 °C": "no growth of RuAl, with solid C favoured", "75 to 100 °C": "no growth of RuAl", "125 °C": "no growth of RuAl, with solid C favoured", "150 to 175 °C": "no growth of RuAl, with solid Al4C3 favoured", "200 °C": "no growth of RuAl", "225 °C": "no growth of RuAl, with solid C favoured", "250 to 325 °C": "no growth of RuAl, with solid Al4C3 favoured", "350 °C": "the cycles deposit an excess of the co-reactant's metal, with solid Al4C3 favoured", "375 to 450 °C": "the cycles deposit an excess of the co-reactant's metal, with solid C favoured", "475 to 500 °C": "the cycles deposit an excess of the co-reactant's metal, with solid Al4C3 favoured", "525 to 650 °C": "the cycles deposit an excess of the co-reactant's metal, with solid Al4C3 favoured; the co-reactant by itself, from the clean face, goes on depositing its own metal"}, "°C": [100, 150, 200, 250, 300, 350, 400], "Ru in a cycle": [0, 0, 0, 0, 0, 0, 0], "Al in a cycle": [0, 0.22, 0, 0.44, 0.59, 1.1, 3.2], "Ru from the precursor alone, with no sink for its carbon": [0, 0, 0, 0, 0, 0, 0], "Ru from the precursor alone, if its residues can form solids, and its carbon graphite, with no barrier": [0, 0, 0, 0, 0, 0, 0], "still_changing_in_the_last_cycle": "125 to 150 and 225 °C", "C left in broken ligands by its first dose": [0, 0, 0, 0, 0, 0, 0], "at_325_°C_where_the_cycles_give_no_growth": {"left_on_each_nm2": {"Al*": 14, "Al(CH3)*": 6.8, "C*": 4.0, "AlH*": 0.092}}}, "rev-vdW-DF2, if every adsorbate crowds every other": {"50 to 125 °C": "no growth of RuAl, with solid Al2O3 favoured", "150 to 175 °C": "no growth of RuAl, with solid C favoured", "200 to 250 °C": "no growth of RuAl", "275 to 300 °C": "no growth of RuAl, with solid C favoured", "325 °C": "self-limited growth, with solid C favoured", "350 °C": "self-limited growth, with solid C favoured; a dose converts or removes nearly all of the main solid within reach, so the amounts may depend on that assumed depth", "375 °C": "self-limited growth", "400 °C": "self-limited growth, off the film's composition", "425 to 450 °C": "self-limited growth, off the film's composition, with solid C favoured", "475 to 625 °C": "self-limited growth, off the film's composition", "650 °C": "self-limited growth"}}, "one_simulated_cycle": {"about": "Cycle 53 of rev-vdW-DF2's simulation at 350 °C, on each nm². Only the largest amounts are given.", "doses": [{"dose": "Ru(acac)2(CO)2", "gases_given_off_less_taken_up": {"H2(g)": 12, "CO(g)": 9.4, "Ru(acac)2(CO)2(g)": -1.6, "CO2(g)": 0.023}, "left_after_its_purge": {"Al*": 13, "AlH*": 3.9, "CCCC*": 3.5, "C*": 0.53, "Al(CH3)*": 0.31, "CCC*": 0.11}, "change_in_solids": {"RuAl2(s)": 2.3, "Ru4Al13(s)": -0.18, "RuAl6(s)": -0.033}}, {"dose": "Al(CH3)3", "gases_given_off_less_taken_up": {"H2(g)": 7.1, "Al(CH3)3(g)": -3.9, "C2H2(g)": 0.7, "CHCCCH(g)": 0.18, "CH4(g)": 0.058, "CO(g)": 0.035, "CH3(g)": 0.025}, "left_after_its_purge": {"Al*": 13, "Al(CH3)*": 7.8, "CCCC*": 4.0, "CCCHCC*": 0.18}, "change_in_solids": {"RuAl2(s)": -0.11, "Ru4Al13(s)": 0.025}}, {"dose": "H2", "gases_given_off_less_taken_up": {"H2(g)": -21, "CH4(g)": 11, "C2H4(g)": 2.5, "CH3CHCH2(g)": 0.99, "AlH2(acac)(g)": 0.045}, "left_after_its_purge": {"Al*": 14, "AlH*": 5.4, "C*": 3.5, "CCCC*": 0.48, "Al(CH3)*": 0.43}, "change_in_solids": {"RuAl2(s)": -1.1, "Ru4Al13(s)": 0.26, "RuAl6(s)": 0.049}}]}, "simulated_window_up_to_400_°C": {"rev-vdW-DF2": "none", "r²SCAN+rVV10": "none", "optB88-vdW": "none", "RPBE": "none", "agreement": "No functional has one.", "rev-vdW-DF2, if every adsorbate crowds every other": "375 °C", "self-limited growth, without the window's other conditions": {"rev-vdW-DF2": "300 to 400 °C", "r²SCAN+rVV10": "325 to 400 °C", "optB88-vdW": "275 to 400 °C", "RPBE": "none"}}}